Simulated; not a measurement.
{"film": "amorphous Ga–Zn oxide (Ga:Zn = 1:1)", "defect": "one N in place of an O", "series": "N atoms in place of O in amorphous Ga–Zn oxide (Ga:Zn = 1:1), from site to site", "method": "Plane-wave PAW DFT in our DFT code, at the one k-point (¼, ¼, ¼) and at the film's own fixed lattice. r²SCAN found the structures, with the middle of a smooth cutoff at 330 eV in the searches and then at 540 eV. HSE06, DD-PBE0 and HISS are single points at those structures, at 510 eV. DD-PBE0 has 1/ε∞ = 0.306 of exact exchange, by the film's calculated ε∞, and HISS is a double range-separated hybrid. An even number of electrons was relaxed without spin, and then tested for a lower magnetic state in r²SCAN, but not in the hybrids. \"HSE06, relaxed\" is no single point, but has each structure converged again in HSE06. At each charge DFT relaxed starting structures about the site. Where a first round of those gave a form of the wanted sort, with an even number of electrons, a learned potential proposed more. The lowest form of that sort was taken, which needn't be the lowest in the cell. Where hops were searched, it then settled, step by step, into any lower minimum that it reaches with its charge kept, either over less than 0.2 eV or, if that minimum is no hop away, by a way no higher than its lowest hop. The film wasn't annealed about it. At −1 it's the ion N³⁻ at the chosen O's site, or within 2.5 Å of it. At 0 that N has one hole, and at +1 it's bonded to a neighbouring O, wherever the two then lie. A lone N with two holes, or one that is bonded to several O, wasn't searched. A single hole counts as trapped if two atoms have at least 0.45 of its spin in r²SCAN, by Hirshfeld's moments. r²SCAN tends to spread a hole, and to distort the film too little about it. It may find none where a hybrid would, and the hybrids' single points may bind one too weakly. That, or a missed form, would make the correlation energy U too low. A formation energy has the Fermi level at the same method's conduction edge, counts N from ½N₂ and O from ½O₂ at rest, and has Kumagai and Oba's correction for a charge's images. A level (q/q′) is the Fermi level at which those charges' lowest forms tie. Unless they say otherwise, levels are counted from the same method's conduction edge in the perfect cell, with its atoms at rest, so a positive one is in the band. The valence edge is that cell's highest filled level, and a level under it means that the holes would rather be in the band. Two charges' forms may lie at different places, and what is calculated from both then includes the energy of that move. The edges are from a 2×2×2 mesh through Γ. Electrons that spread over more than a quarter of the atoms are the band's, and give no value. Atoms' charges and spins, lengths and harmonic wavenumbers are r²SCAN's, the last with all but the defect's own atoms held. A free energy adds the ideal gases, those atoms' modes and an O₂'s spin states, less the chosen O's three modes for each O of the film that those atoms include or replace, and no other change in the film's vibrations or edges. To see whether the glass itself had relaxed, each of r²SCAN's forms was undone and relaxed, which can miss a gain. A form one hop away wasn't, and may include one. It's the end of a hop that was recorded, and others may end lower. In, Ga and Zn count as bonded to O, F or N within 2.65, 2.35 and 2.5 Å, and to Cl within 0.35 more. Two anions are bonded within 2.1 Å, or 2.3 with Cl. A metal's count of O leaves out an added O₂. Its bond to O is broken or made if it passes that length by 0.15 Å on both sides. Coordinates are in Å from the middle of the defect's anions, or from the O that has most of a lone hole, as are a form's distances to the chosen site and to other forms. The film's change leaves out any atom that is added or taken out, with its bonds.", "film's_making": "The film is modelled by 8 cubic, periodic and stoichiometric cells of 162 atoms, with no surface and no hydrogen of their own. A learned potential cooled each from a melt, at 10 K/ps from 1,900 to 700 K, at no pressure. r²SCAN relaxed the cells to zero pressure, though a cube keeps a shear stress of about 1 GPa, and aged them: it put a vacancy (neutral, and +2) or a proton at each O, or a hydride beside each metal atom, relaxed, undid that and relaxed again, and kept any form that was over 0.04 eV lower with no O–O or metal–metal bond. A wider search can still find lower ones. A sputtered or ALD film isn't made so, and its structure may differ.", "known_errors": "At 30 sites of ten such defects in three compositions, r²SCAN's search was repeated with up to twice the starts and other random shakes. Of their 55 forms, 51 kept their energy within 0.05 eV. The other four differed by 0.3 to 0.5 eV (20 to 35% of r²SCAN's mean gap), two each way, so a search can miss a lower form. In cells four times as large, relaxed again in r²SCAN at the lower cutoff and with no new search, 55 formation energies moved by 0.13 eV, and 39 levels by 0.12 (root mean squares; both about 9% of that gap). Those of charged added O, of two holes and of two trapped electrons moved by up to 0.5. At the same structures, 16 r²SCAN levels differed in VASP by 0.04 eV, and 47 formation energies by 0.08 (root mean squares; 3 and 6% of that gap). From each method's conduction edge, 27 two-electron levels of added O, and of N, F or Cl in an O's place, lay on average 0.60 eV higher in r²SCAN than in the RPA with G₀W₀'s edge, and 0.42 higher in HSE06 (20 and 14% of G₀W₀'s gap). DD-PBE0's and HISS's differed from the RPA's by 2 and 4% of it (root mean squares).", "lab_check": "No energy or level of this defect in an amorphous film was compared with a measurement, so those and their trends with composition are unchecked. In crystals, the enthalpies of making Zn₃N₂, GaN and InN from their metals' oxides and N₂, with O₂ given off, were compared with measured ones, at 298 K and with r²SCAN's harmonic modes. HSE06's were 8% too low (0.39 eV for each N; a root mean square), which misses our bar of 0.2 eV, DD-PBE0's 8%, r²SCAN's 6% and HISS's 3%. HSE06's changes between metals were off by 22% of the measured changes, within our bar of 50%. In crystalline ZnO, the (0/−1) level's depth under the conduction edge was compared with a measured optical threshold. HSE06's was 45% too shallow (0.95 eV), which misses our bar of 0.3 eV, r²SCAN's 72%, DD-PBE0's 30% and HISS's 27%, though a threshold can overstate a level's depth. There HSE06 puts most of the neutral form's hole on N, as is observed. The level's change between oxides is unchecked. HSE06's gap of amorphous InGaZnO₄ is 21% under measured ones, and DD-PBE0's and HISS's are 8 to 9% over.", "cell": {"atoms": "Ga36 Zn36 O90", "side_Å": 12.61, "film's_density_g/cm³": 5.17}, "site": "cell 1, site 110 (GaZn3), an O that was chosen at random, apart from its cell's others", "that_O_in_the_perfect_film": {"its_metals_(and_how_many_O_each_has)": "Ga at 1.89 Å (4 O), Zn at 1.94 Å (4 O), Zn at 1.97 Å (4 O), Zn at 2.05 Å (4 O)", "Bader_charge_e": -1.29, "electron's_potential_energy_over_the_mean_at_O_eV": -0.49, "atoms_within_3.5_Å_of_it_xyz": "O 0.00 0.00 0.00; Ga -0.82 1.69 -0.23; Zn 0.71 0.17 1.80; Zn 1.57 -0.49 -1.10; Zn -1.26 -1.47 -0.67; O 0.55 2.82 0.30; O 1.25 -2.40 -1.15; O -2.44 1.61 0.50; O -2.45 -1.52 0.92; O -0.78 2.28 -1.98; O 0.05 -2.66 1.62; O 1.02 -0.13 -2.95; O -1.92 -0.75 -2.37; O -0.73 -0.15 3.11; Ga -1.38 -1.80 2.47; O 3.32 -0.11 -0.60; Ga -3.34 0.07 0.60"}, "cell's_gap_eV": {"r²SCAN": 1.7, "HSE06": 2.92, "DD-PBE0": 4.19, "HISS": 3.87, "HSE06, relaxed": 2.95}, "calculated_static_permittivity_in_the_correction": 10.8, "charges": [{"charge": "+1", "starting_structures": "42, of which 1 shared their charge with a band, or had no bond to hold it", "it_is": "N bonded to an O", "bonds": ["O–N at 1.515 Å"], "its_anions": [{"atom": "O", "its_metals_(and_how_many_O_each_has)": "Ga at 1.95 Å (4 O), Zn at 1.98 Å (4 O)", "Bader_charge_e": -0.89}, {"atom": "N", "its_metals_(and_how_many_O_each_has)": "Ga at 1.90 Å (3 O), Zn at 1.92 Å (3 O), Zn at 2.01 Å (3 O)", "Bader_charge_e": -0.9}], "from_the_chosen_site_Å": 1.04, "film's_change": {"furthest_move": "O by 1.34 Å", "move_over_0.5_Å": "3 O, 1 Zn and 1 Ga", "bonds_broken": "1 Ga–O", "bonds_made": "1 Ga–O and 1 Zn–O"}, "atoms_within_3.5_Å_xyz": "O -0.62 -0.42 0.14; N 0.62 0.42 -0.14; Ga 0.01 2.15 -0.62; Zn 1.60 0.47 1.51; Zn -1.05 -1.52 -1.45; Ga -2.29 0.58 0.01; Zn 2.06 -0.21 -1.39; O -1.76 2.26 -0.24; O 0.31 0.05 2.93; O 0.96 -2.50 1.29; Ga -0.12 -1.73 2.55; O -2.97 -0.59 -1.25; O 1.97 -2.14 -1.59; O -1.13 -0.54 -3.07", "its_own_atoms'_wavenumbers_cm⁻¹": [800, 676, 566, 462, 446, 296], "formation_energy_eV": {"r²SCAN": 5.92, "HSE06": 6.17, "DD-PBE0": 6.8, "HISS": 6.87, "HSE06, relaxed": 6.17}, "of_which_the_images'_correction_in_r²SCAN_eV": 0.11, "to_add_for_a_free_energy_eV": {"against": "1 bar of N₂ and 0.2 bar of O₂"}}, {"charge": "0", "starting_structures": "8, of which 1 shared their charge with a band, or had no bond to hold it", "its_anions": [{"atom": "N", "its_metals_(and_how_many_O_each_has)": "Ga at 1.92 Å (3 O), Zn at 1.92 Å (3 O), Zn at 1.97 Å (3 O), Zn at 2.04 Å (3 O)", "Bader_charge_e": -1.26, "spin": 0.56}], "atoms_with_at_least_0.1_of_the_hole's_spin": [{"atom": "N", "its_metals_(and_how_many_O_each_has)": "Ga at 1.92 Å (3 O), Zn at 1.92 Å (3 O), Zn at 1.97 Å (3 O), Zn at 2.04 Å (3 O)", "Bader_charge_e": -1.26, "spin": 0.56, "is_the_defect's_own_atom": true}], "from_the_chosen_site_Å": 0.04, "film's_change": {"furthest_move": "O by 0.18 Å"}, "atoms_within_3.5_Å_xyz": "N 0.00 0.00 0.00; Ga -0.86 1.70 -0.23; Zn 0.73 0.17 1.77; Zn 1.53 -0.58 -1.11; Zn -1.27 -1.43 -0.72; O -2.38 -1.40 0.88; O 0.51 2.86 0.29; O -2.53 1.71 0.42; O 0.06 -2.67 1.57; O 1.40 -2.50 -1.21; O 1.01 -0.16 -2.95; O -0.79 2.28 -1.99; O -0.70 -0.15 3.11; O -1.95 -0.79 -2.44; Ga -1.36 -1.79 2.43; O 3.29 -0.14 -0.68; Ga -3.35 0.14 0.55", "formation_energy_eV": {"r²SCAN": 4.53, "HSE06": 4.78, "DD-PBE0": 4.84, "HISS": 4.94, "HSE06, relaxed": 4.75}}, {"charge": "−1", "starting_structures": "22", "it_is": "a nitride ion", "its_anions": [{"atom": "N", "its_metals_(and_how_many_O_each_has)": "Ga at 1.86 Å (3 O), Zn at 1.89 Å (3 O), Zn at 1.90 Å (3 O), Zn at 1.94 Å (3 O)", "Bader_charge_e": -1.55}], "from_the_chosen_site_Å": 0.04, "film's_change": {"furthest_move": "O by 0.33 Å"}, "atoms_within_3.5_Å_xyz": "N 0.00 0.00 0.00; Ga -0.82 1.66 -0.22; Zn 0.69 0.15 1.76; Zn 1.52 -0.44 -1.06; Zn -1.23 -1.36 -0.64; O 0.43 2.97 0.33; O -2.51 1.66 0.44; O 1.43 -2.44 -1.16; O -2.52 -1.54 0.94; O -0.82 2.32 -1.98; O 0.02 -2.71 1.65; O 1.04 -0.17 -3.01; O -1.96 -0.76 -2.42; O -0.74 -0.14 3.15; Ga -1.39 -1.77 2.46; Ga -3.35 0.09 0.57", "its_own_atoms'_wavenumbers_cm⁻¹": [701, 632, 538], "highest_filled_Kohn–Sham_level,_where_it's_over_the_valence_edge_and_lies_at_the_defect,_from_the_conduction_edge_eV": {"r²SCAN": -1.08, "HSE06": -2.16, "DD-PBE0": -3.38, "HISS": -3.01, "HSE06, relaxed": -2.15}, "formation_energy_eV": {"r²SCAN": 3.36, "HSE06": 3.12, "DD-PBE0": 2.65, "HISS": 2.92, "HSE06, relaxed": 3.1}, "of_which_the_images'_correction_in_r²SCAN_eV": 0.15, "to_add_for_a_free_energy_eV": {"against": "1 bar of N₂ and 0.2 bar of O₂", "100 °C": -0.04}}], "between_the_charges'_forms_in_r²SCAN_Å": {"+1 and 0": 1.0, "+1 and −1": 1.0, "0 and −1": 0.0}, "levels_from_the_conduction_edge_eV": {"(+1/−1)": {"r²SCAN": -1.28, "HSE06": -1.52, "DD-PBE0": -2.07, "HISS": -1.98, "HSE06, relaxed": -1.54}, "(+1/0)": {"r²SCAN": -1.4, "HSE06": -1.39, "DD-PBE0": -1.96, "HISS": -1.94, "HSE06, relaxed": -1.42}, "(0/−1)": {"r²SCAN": -1.17, "HSE06": -1.66, "DD-PBE0": -2.19, "HISS": -2.01, "HSE06, relaxed": -1.66}}, "those_levels_over_the_valence_edge_eV": {"(+1/−1)": {"r²SCAN": 0.42, "HSE06": 1.39, "DD-PBE0": 2.11, "HISS": 1.89, "HSE06, relaxed": 1.41}, "(+1/0)": {"r²SCAN": 0.3, "HSE06": 1.53, "DD-PBE0": 2.23, "HISS": 1.93, "HSE06, relaxed": 1.53}, "(0/−1)": {"r²SCAN": 0.53, "HSE06": 1.26, "DD-PBE0": 2.0, "HISS": 1.85, "HSE06, relaxed": 1.29}}, "correlation_energy_U,_the_second_electron's_level_less_the_first's_eV": {"r²SCAN": 0.23, "HSE06": -0.27, "DD-PBE0": -0.23, "HISS": -0.08, "HSE06, relaxed": -0.24}, "stablest_of_these_charges_at_the_conduction_edge,_before_any_hop": {"r²SCAN": "−1", "HSE06": "−1", "DD-PBE0": "−1", "HISS": "−1", "HSE06, relaxed": "−1"}, "those_methods_agree_on_it": true, "formation_energy_of_this_site's_bare_vacancy,_before_any_settling_elsewhere,_by_charge_eV": {"+2": {"r²SCAN": 5.11, "HSE06": 5.58, "DD-PBE0": 6.79, "HISS": 6.89, "HSE06, relaxed": 5.6}, "0": {"r²SCAN": 3.85, "HSE06": 3.71, "DD-PBE0": 3.86, "HISS": 4.19, "HSE06, relaxed": 3.69}}, "energy_of_filling_it_from_½N₂,_with_electrons_at_the_conduction_edge_eV": {"from charge 0 to −1": {"r²SCAN": -0.49, "HSE06": -0.59, "DD-PBE0": -1.2, "HISS": -1.26, "HSE06, relaxed": -0.6}, "from charge +2 to −1": {"r²SCAN": -1.75, "HSE06": -2.46, "DD-PBE0": -4.13, "HISS": -3.96, "HSE06, relaxed": -2.51}}, "note_on_the_runs": "A run of rough relaxations has up to four, with the time of all and the steps of the longest.", "run_times": ["rough r²SCAN relaxations of a search, in our DFT code, 36 runs (162 atoms): 52 to 1,222 s each on 4 vCPUs (AMD EPYC, Intel Xeon).", "relaxations with a learned potential, and not DFT, 2 runs (162 atoms): 7 s each on one shared H100.", "r²SCAN relaxation and single point, in our DFT code, 4 runs (162 atoms): 221 to 365 s each on 8 vCPUs (AMD EPYC, Intel Xeon).", "single points in HSE06, DD-PBE0, HISS, with the search for lower states, in our DFT code, 4 runs (162 atoms): 38 to 101 s each on one H100.", "HSE06 relaxation and single point, in our DFT code, 4 runs (162 atoms): 22 to 48 s each on one H100.", "r²SCAN force constants by finite differences, in our DFT code, 3 runs (162 atoms): 405 to 857 s each on 8 vCPUs (Intel Xeon).", "the molecule N₂ in each method, with its modes, in our DFT code (2 atoms): 127 s on 8 vCPUs (AMD EPYC).", "the molecule O₂ in each method, in our DFT code (2 atoms): 79 s on one H200.", "single points in r²SCAN, HSE06, DD-PBE0, HISS, with the search for lower states, in our DFT code (162 atoms): 133 s on one H100.", "single points in HSE06, with the search for lower states, in our DFT code (162 atoms): 36 s on one H100."]}